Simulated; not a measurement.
{"formula": "CuGaSeS", "space_group": "Cc", "property": "elastic stiffness", "method": {"name": "r²SCAN, from the stresses under strains of about 1% with the atoms relaxed, at 0 K", "program": "dft", "known_error": "In our tests of r²SCAN on semiconductors and insulators without moments, the bulk modulus was typically 6% from the measured one (167 crystals), and the shear modulus 4%, mostly too high (57)."}, "notes": ["The constants are the independent ones, in Voigt's notation, with x along a and y in the plane of a and b.", "The first three moduli are a polycrystal's, as Hill's means of Reuss's and Voigt's bounds, and they give the sound speeds and the Debye temperature. The hydrostatic bulk modulus is a single crystal's, in the limit of zero pressure. The minimum conductivity is Cahill's estimate of what vibrations alone would carry in the same solid fully disordered, at high temperature, and isn't the crystal's.", "An elastically stable crystal can still have unstable vibrations.", "The remaining notes are on the crystal's structure and ground state.", "r²SCAN puts Cu's and Ag's filled d levels too high, so such a compound's gap is typically 0.6 to 1.1 eV too narrow, and can close."], "structure": {"cell": {"a": 7.725, "b": 7.727, "c": 6.614, "beta": 125.33}, "sites": [["Cu", "4a", 0, 0.1403, 0], ["Ga", "4a", 0.0201, 0.3806, 0.5007], ["Se", "4a", 0.1366, 0.1216, 0.7502], ["S", "4a", 0.139, 0.3764, 0.2509]], "relaxed_in": "r²SCAN", "starting_structure": "a calculated one from the Open Quantum Materials Database"}, "values": {"bulk_modulus_GPa": 77.1, "shear_modulus_GPa": 35.7, "young_modulus_GPa": 92.7, "poisson_ratio": 0.3, "elastically_stable": true, "elastic_constants_GPa": {"C11": 132, "C12": 35.5, "C13": 62.9, "C22": 132, "C23": 63.0, "C33": 107, "C44": 49.5, "C55": 49.3, "C66": 22.7, "C15": -1.2, "C25": 2.2, "C35": 0.6, "C46": 0.3}, "density_g_per_cm3": 5.04, "hydrostatic_bulk_modulus_GPa": 77.1, "bulk_modulus_bounds_GPa": [77.1, 77.1], "shear_modulus_bounds_GPa": [33.0, 38.3], "universal_anisotropy_index": 0.8, "bulk_over_shear_modulus": 2.16, "young_moduli_along_x_y_z_GPa": [95.3, 94.6, 60.1], "linear_compressibilities_along_x_y_z_per_TPa": [4.41, 4.44, 4.13], "longitudinal_sound_speed_km_per_s": 4.97, "transverse_sound_speed_km_per_s": 2.66, "mean_sound_speed_km_per_s": 2.97, "debye_temperature_K": 325, "minimum_lattice_thermal_conductivity_W_per_m_K": 0.77}, "ground_state": {"method": "r²SCAN", "program": "dft", "energy_above_hull_meV_per_atom": 5, "magnetic_order": "none"}, "run_times": {"this_property": ["r²SCAN relaxation in a fixed cell for the elastic constants, 9 runs (8 atoms, 360 k-points): from 20 s (2 steps) to 61 s (4 steps) on 16 vCPUs (AMD EPYC), summing to 6.0 min."]}}